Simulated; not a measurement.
{"molecule": "PtOBr", "what": "The cross section and rate for the ionisation of bromooxoplatinum by electrons, with its polarisability, in the gas", "formula": "BrOPt", "about": "Each species is calculated as one molecule in vacuum, in its lowest form found. Molecules are chosen to fill series, and some have never been made.", "series": ["The ions of MOBr, in the gas", "The ions of Pt(O)X, in the gas", "The ions of PtOBrₙ, in the gas"], "method": {"structure": "The lowest form found of the neutral, a doublet, from starts that the learned potential OrbMol-v2 proposed. It was relaxed in ωB97X-D3(BJ), in PySCF.", "cross_section": "The binary-encounter-Bethe (BEB) model of Kim and Rudd (Phys. Rev. A 50, 3954), a formula with no fitted constant, on the binding and kinetic energies of Hartree–Fock orbitals from PySCF 2.15.1. Those are in def2-TZVP. The level with the largest share (46%) of the orbital that ωB97X-D3(BJ)'s ion lacks is moved to ωB97M-V's vertical ionisation energy, as is any that lies above that, and the others keep Hartree–Fock's energies, which are often too deep. The rates depend strongly on those levels, so they're rougher than the peak. It's the total over all the ions that a collision gives, but leaves out excitation followed by autoionisation. Orbitals of like energies are listed together. Atoms beyond Ne have that basis uncontracted, and SBKJC core potentials, after Huo and Kim (Chem. Phys. Lett. 319, 576). Ionisation from those cores is left out.", "on_G₀W₀'s_levels": "The same sum, on ωB97X-D3(BJ)'s orbitals in that basis, with their binding energies from PySCF's G₀W₀ (density-fitted, by analytic continuation), and with no level moved. Each estimates a band of the photoelectron spectrum, without spin–orbit coupling, though beyond about 20 eV a real band often breaks up into satellites. Levels that DFT puts deeper than 40 eV only keep DFT's energies, and are marked so. A level's make-up is Löwdin's, in the free atoms' orbitals. Each spin has levels of its own, which only roughly stand for the ion's multiplets.", "dipole_and_polarisability": "ωB97M-V without its VV10 term, in PySCF, with all electrons in x2c-TZVPPall and diffuse functions. The polarisability is the electronic part alone, from the dipole in small static fields."}, "checks_against_measurements": ["On 1 measured peak cross section of a transition metal's compound, BEB on Hartree–Fock's levels is off by 0.30 Å² (2.0%), but that is too few to judge. BEB on G₀W₀'s levels is off by 9.7%.", "The rates, and the cross sections away from the peak, aren't checked.", "On 23 measured first photoelectron bands of transition metals' compounds (mostly closed shells), G₀W₀ is off by a mean of 0.25 eV (2.6%) and at most 0.7 eV, which passes the limit of 5% that was set beforehand. Their deeper levels aren't checked.", "On 16 measured polarisabilities (of hydrides, halides, three metallocenes and OsO4), ωB97M-V is off by a mean of 0.31 Å³ (3.6%), which passes the limit of 6% that was set beforehand, as do its trends. It had no case like this one, so this counts as unchecked."], "doubts": ["Some of these results are doubtful; see the notes after them."], "vertical_ionisation_energy_eV": {"ωB97M-V": 10.19, "PBE0-D3(BJ)": 10.11, "r²SCAN-D4": 10.1, "B2GP-PLYP-D3(BJ)": 10.4, "CCSD(T)": 10.28}, "Hartree–Fock_orbitals_[binding_eV,kinetic_eV,electrons]": [[10.8, 24.9, 1], [10.8, 30.7, 2, "moved to the ionisation energy"], [10.9, 31.6, 1], [11.9, 28.7, 1], [12.0, 37.8, 1], [12.6, 36.8, 1], [13.8, 66.6, 2], [14.2, 60.8, 2], [14.5, 59.0, 1], [14.8, 45.4, 1], [14.9, 53.3, 2], [18.5, 64.1, 2], [19.5, 62.1, 1], [20.4, 65.0, 1], [27.9, 14.8, 2], [33.4, 77.2, 1], [38.7, 85.9, 1], [73.4, 63.9, 6], [123.5, 49.0, 2], [562.3, 794.6, 2]], "BEB_cross_section_Å²": {"12 eV": 0.373, "15 eV": 1.53, "20 eV": 3.79, "30 eV": 6.88, "50 eV": 9.42, "70 eV": 10.0, "100 eV": 9.83, "200 eV": 8.0, "500 eV": 4.82, "1000 eV": 2.95}, "its_peak": {"eV": 77, "Å²": 10.0}, "BEB_rate_coefficient_for_Maxwellian_electrons_m³_per_s": {"kT = 2 eV": {"value": 2.3e-16, "with_the_methods'_highest_and_lowest_ionisation_energies": [2.2e-16, 2.4e-16]}, "kT = 3 eV": {"value": 2e-15, "with_the_methods'_highest_and_lowest_ionisation_energies": [2e-15, 2.1e-15]}, "kT = 5 eV": {"value": 1.3e-14, "with_the_methods'_highest_and_lowest_ionisation_energies": [1.3e-14, 1.4e-14]}, "kT = 10 eV": {"value": 7e-14, "with_the_methods'_highest_and_lowest_ionisation_energies": [6.9e-14, 7e-14]}}, "on_G₀W₀'s_levels": {"G₀W₀_levels_[binding_eV,kinetic_eV,electrons,make-up]": [[10.2, 44.5, 1, "30% Pt 5d, 25% Pt 6s"], [10.2, 48.6, 1, "54% Br 4p, 32% Pt 5d"], [10.6, 49.4, 1, "38% Pt 5d, 29% Pt 6s"], [10.8, 33.5, 1, "68% Br 4p, 22% Pt 5d"], [11.1, 42.7, 1, "46% Pt 5d, 39% Br 4p"], [11.2, 35.0, 1, "63% Br 4p, 26% Pt 5d"], [11.5, 62.3, 1, "65% Pt 5d, 21% O 2p"], [12.1, 34.7, 1, "63% Br 4p, 21% O 2p"], [12.2, 51.9, 2, "64% Pt 5d, 24% Br 4p"], [12.7, 47.3, 2, "54% Pt 5d, 30% Br 4p"], [13.1, 41.3, 1, "47% Br 4p, 28% Pt 5d"], [13.8, 51.7, 1, "57% Pt 5d, 33% O 2p"], [14.6, 51.4, 1, "50% Pt 5d, 30% O 2p"], [15.5, 60.3, 2, "53% O 2p, 43% Pt 5d"], [15.8, 60.4, 1, "43% O 2p, 35% Pt 5d"], [16.1, 59.3, 1, "43% O 2p, 37% Pt 5d"], [24.7, 15.4, 2, "91% Br 4s"], [29.1, 80.2, 1, "82% O 2s"], [30.7, 83.5, 1, "85% O 2s"], [65.4, 64.8, 4, "100% Pt 5p", "DFT's"], [66.9, 64.2, 2, "98% Pt 5p", "DFT's"], [111.8, 50.3, 2, "99% Pt 5s", "DFT's"], [525.5, 794.0, 2, "100% O 1s", "DFT's"]], "BEB_cross_section_Å²": {"12 eV": 0.399, "15 eV": 1.89, "20 eV": 4.51, "30 eV": 7.94, "50 eV": 10.7, "70 eV": 11.3, "100 eV": 11.1, "200 eV": 9.02, "500 eV": 5.41, "1000 eV": 3.3}, "its_peak": {"eV": 76, "Å²": 11.4}, "BEB_rate_coefficient_for_Maxwellian_electrons_m³_per_s": {"kT = 2 eV": 2.7e-16, "kT = 3 eV": 2.4e-15, "kT = 5 eV": 1.6e-14, "kT = 10 eV": 8.1e-14}, "agreement": "Its first level, at 10.16 eV, is 1% below ωB97M-V's vertical ionisation energy without its spin–orbit shift. Its peak is 13% above that on Hartree–Fock's levels, and its rate at kT = 3 eV is 18% above theirs."}, "in_ωB97M-V": {"dipole_moment_D": 1.1, "mean_polarisability_Å³": 9.56}, "atoms_in_ωB97X-D3(BJ)_Å": "Pt 0.000 0.000 0.000; O -1.582 -0.033 0.668; Br 1.438 -1.166 -1.362", "notes_on_the_results": {"doubts": ["The methods disagree on the spin of PtOBr: the quartet is lower in ωB97M-V, by up to 0.02 eV. The relaxed PtOBr is taken as the doublet in every method.", "In ωB97M-V, PtOBr is a mixture of spins (⟨S²⟩ is 0.93, against 0.75 for a pure doublet), and no energy is corrected for that.", "In ωB97M-V, PtOBr⁺ at the neutral's structure is a mixture of spins (⟨S²⟩ is 2.34, against 2.00 for a pure triplet), and no energy is corrected for that."]}, "run_times": ["ωB97X-D3(BJ) relaxations of a neutral species, with its vibrations, and its single points in four functionals and with spin–orbit coupling, and its ions at that structure, its Hartree–Fock orbitals and its dipole in small fields, in PySCF (3 atoms): 1,218 s on 4 vCPUs (AMD EPYC).", "ωB97X-D3(BJ) single points of a neutral and its cation, with the neutral's Hartree–Fock orbitals and G0W0 levels, in PySCF (3 atoms): 66 s on 4 vCPUs (Intel Xeon)."]}